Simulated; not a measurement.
{"material": "amorphous SiO₂/largely crystalline HfO₂ with an oxide layer of 75% Ti and 25% Pm", "family": "dipole layers between amorphous silica and largely crystalline hafnia", "design": {"dopant": "Ti", "codopant": "Pm", "share": 25}, "added_cations_1e14_per_cm2": {"Pm": 1.81, "Ti": 5.44}, "method": "Learned potentials made this structure. NEP89 quenched the two films, and PET-MAD relaxed them, and then, with every mass set to 25 u, melted the middle of the stack at 5000 K, held it at 3200 K for 4.5 ps, cooled it to 1400 K in 9 ps and then to 100 K, and relaxed it. r²SCAN in our DFT code at 500 eV (PAW, Γ point, dipole correction) then relaxed it for up to 12 steps, towards 0.12 eV/Å. Atoms tagged 0 stayed where the potentials put them, and those tagged 2 moved as one body. The undoped stacks' and crystalline oxides' values were calculated beforehand in our DFT code, with the same PAW files. A threshold shift is the vacuum step of a blank, which is the same stack with a layer of HfO₂, less this stack's. The learned potential is poor for open 4f shells, so it melted La in place of Pm, and only the DFT relaxation tells the two apart. There Pm is trivalent, with its 4f electrons held in the core, so their levels are left out of the gap.", "check_against_measurements": "This method missed its check: for six elements, differences between mean shifts were 0.32 V off, where 0.25 was allowed and predicting no change gives 0.44. That supports a large change's direction, and not its size. The other quantities are unchecked. No measured shift was compared for Pm. Measured with Ti alone, in other stacks: about +0.25 V for 1 nm of its oxide (Maeng et al., Applied Physics Letters 96, 082905, 2010).", "limits": "There is no silicon channel, gate metal or fixed charge, and the layer was put at the interface by hand. The potentials have no explicit long-range electrostatics. PET-MAD's energies favour large dipoles more than r²SCAN's do, so it probably exaggerates differences between layers. The slab's free faces can set its gap. The melt's height is fixed by an assumed volume for each oxide, which the added thickness mostly repeats.", "note": "This is one small glass. Its step scatters from glass to glass by 0.6 to 1.2 V, depending on the layer, so only the mean of many is a prediction. A state's shares are as our DFT code divides it among the atoms, and another division would give other shares.", "caution": "Some of these results are doubtful; see the notes after them.", "zero_of_the_shifts": "The blank only adds HfO₂ to HfO₂, which should shift nothing, yet its vacuum step lies 0.26 ± 0.05 V from that of the stack with no layer, for an unknown cause. So the zero of these shifts is unsure by about that much, and those from the blank were mostly more negative than the measured ones. This layer's mean shift is negative from the blank and positive from the stack with no layer, so the calculation doesn't show which way it moves a threshold.", "threshold_shift_of_all_cells_V": {"mean": -0.133, "standard_error": 0.073, "cells": 127, "mean_from_the_stack_with_no_layer": 0.135}, "r2SCAN": {"vacuum_step_hafnia_less_silica_eV": -1.711, "slab_gap_eV": 3.132, "highest_filled_state_shares": {"O": 0.94, "Si": 0.01, "Hf": 0.02, "Pm": 0.01, "Ti": 0.02}, "lowest_empty_state_shares": {"O": 0.22, "Si": 0.0, "Hf": 0.04, "Pm": 0.0, "Ti": 0.73}, "threshold_shift_V": 0.14, "largest_force_left_eV_per_angstrom": 0.107, "dopants": {"Pm": {"effective_coordination_number": 4.96, "oxygen_bond_angstrom": 2.401, "share_of_its_oxygens_on_Si": 0.73, "share_of_its_oxygens_on_Hf": 0.36}, "Ti": {"effective_coordination_number": 4.39, "oxygen_bond_angstrom": 1.887, "share_of_its_oxygens_on_Si": 0.3, "share_of_its_oxygens_on_Hf": 0.59}}, "Si_O_Si_bridges": 40, "oxygens_on_one_Si": 16, "O_O_bonds": 0}, "structure_from_the_learned_potentials": {"cell_angstrom": [10.5, 10.5, 29.0], "elements": "O Si Si O O Si Si O O Si O O O O O O Si Si O O O O O Si O O O O O Si O O Si Si Si O O O O O Si O Si O O Si O Si O O O O O O Si Si Si O Si O Si O O O O O Si Si Si O O O O O O O Hf O O Hf Hf O Hf O Hf O O Hf O O O Hf O O Hf O Hf O O Hf O O O O Hf O O O Hf Hf O O O Hf O Hf O Hf O O O Hf O Hf O Hf O O O Hf O O Hf O O Hf O Hf O O O Hf O O Pm O O O O Pm O Ti O Ti O O O O Ti O O O Ti O Ti O Ti", "tags": "01110110100100100000110011110000010110001101001101000110001101001101100012212112121121211212222111121122221221122221211121122112121112212211212211111111111111111111111", "positions_angstrom": [[3.617, 1.126, 7.366], [9.775, 2.772, 11.064], [0.172, 9.385, 14.221], [7.578, 0.714, 9.913], [2.63, 7.328, 5.539], [4.433, 5.425, 13.843], [1.166, 1.036, 12.612], [6.095, 4.151, 5.776], [8.239, 2.578, 11.708], [1.507, 3.139, 6.162], [9.418, 0.23, 5.993], [2.025, 8.685, 9.848], [2.141, 4.634, 5.923], [0.182, 6.115, 5.985], [6.075, 2.814, 10.164], [10.441, 2.784, 5.83], [6.279, 2.517, 5.967], [1.749, 6.162, 6.315], [7.219, 9.412, 6.845], [8.988, 1.961, 7.916], [2.123, 0.128, 11.668], [7.701, 4.604, 15.752], [2.459, 2.173, 5.265], [8.832, 9.543, 6.946], [5.346, 7.055, 11.133], [4.282, 9.406, 10.403], [7.683, 7.149, 15.653], [0.202, 6.392, 11.172], [9.32, 8.074, 6.55], [2.61, 7.685, 8.635], [4.846, 8.746, 6.306], [6.202, 2.205, 7.566], [6.778, 5.261, 6.767], [9.791, 10.495, 16.936], [9.443, 6.507, 6.921], [10.044, 1.464, 10.125], [3.22, 4.371, 13.504], [1.699, 2.822, 7.757], [9.465, 6.393, 8.553], [7.808, 2.2, 5.515], [8.819, 6.839, 14.551], [5.768, 5.25, 12.918], [3.26, 8.761, 6.083], [9.726, 4.191, 10.288], [5.09, 1.649, 5.25], [9.194, 1.832, 6.291], [2.866, 1.173, 9.623], [2.8, 10.13, 10.301], [9.324, 9.931, 8.444], [8.044, 6.315, 10.715], [3.969, 6.852, 8.949], [2.619, 8.9, 7.56], [6.53, 4.688, 8.267], [9.488, 8.259, 14.082], [6.969, 1.733, 11.01], [3.077, 2.262, 8.393], [6.088, 8.315, 7.212], [6.265, 6.781, 6.722], [9.534, 5.868, 10.166], [10.442, 10.396, 15.48], [3.602, 1.123, 5.735], [6.24, 1.031, 12.275], [8.343, 5.433, 6.422], [1.749, 6.509, 7.923], [8.202, 6.046, 13.305], [10.082, 5.905, 15.012], [5.746, 3.326, 8.644], [8.974, 0.858, 9.094], [4.88, 7.922, 9.913], [5.972, 8.356, 8.845], [3.092, 10.142, 5.232], [4.138, 3.494, 8.493], [1.156, 7.915, 18.156], [0.238, 7.896, 21.744], [0.287, 9.648, 23.699], [6.732, 7.365, 17.98], [1.653, 9.646, 22.224], [1.864, 4.37, 18.279], [3.63, 6.833, 13.739], [6.902, 2.639, 22.242], [10.381, 7.809, 19.701], [5.49, 0.894, 21.754], [4.806, 0.863, 16.437], [2.741, 6.934, 16.335], [9.493, 4.39, 23.334], [3.687, 8.043, 19.013], [8.345, 9.643, 23.764], [0.103, 4.436, 19.491], [1.37, 2.417, 19.918], [8.013, 4.389, 21.956], [5.228, 7.754, 15.834], [6.901, 6.14, 22.242], [3.088, 9.644, 23.758], [8.347, 6.143, 23.764], [1.652, 2.645, 22.221], [6.453, 9.705, 20.179], [5.646, 7.974, 19.524], [0.018, 10.449, 12.999], [9.478, 6.066, 19.47], [6.905, 9.641, 22.238], [1.433, 9.762, 20.12], [5.668, 9.83, 17.881], [5.531, 2.639, 23.715], [5.486, 4.389, 21.756], [1.651, 6.146, 22.224], [2.768, 7.896, 21.94], [4.995, 4.979, 15.328], [8.016, 7.891, 21.951], [9.492, 7.892, 23.334], [5.654, 4.434, 19.62], [6.41, 6.2, 20.225], [5.487, 7.885, 21.755], [8.346, 2.639, 23.768], [9.494, 0.893, 23.333], [5.532, 6.138, 23.715], [2.435, 9.544, 18.27], [0.236, 4.394, 21.742], [2.809, 2.921, 14.887], [9.33, 9.538, 19.808], [8.823, 9.23, 17.076], [0.289, 2.645, 23.7], [6.35, 5.763, 16.645], [6.121, 1.804, 17.712], [4.235, 4.393, 23.336], [5.531, 9.642, 23.705], [2.672, 6.322, 18.204], [1.484, 6.145, 20.069], [2.77, 0.894, 21.938], [6.739, 2.588, 20.042], [4.235, 7.892, 23.336], [4.588, 5.55, 18.262], [6.38, 10.362, 15.229], [10.303, 0.722, 19.743], [2.766, 4.398, 21.94], [0.288, 6.143, 23.701], [5.532, 0.912, 19.475], [0.241, 0.899, 21.742], [4.236, 0.892, 23.335], [0.65, 0.204, 17.89], [3.592, 0.682, 18.86], [8.018, 0.892, 21.948], [6.916, 8.874, 16.585], [3.089, 2.644, 23.751], [3.089, 6.146, 23.755], [6.925, 3.293, 14.08], [3.318, 9.798, 16.415], [4.289, 9.488, 13.791], [4.832, 2.116, 14.89], [9.591, 3.857, 17.653], [1.252, 6.312, 13.225], [0.489, 2.485, 12.121], [9.798, 4.069, 15.709], [2.063, 1.471, 13.878], [6.896, 6.706, 12.086], [4.153, 3.037, 19.604], [9.291, 2.656, 19.789], [3.146, 2.227, 16.843], [9.123, 2.846, 14.68], [5.896, 9.932, 13.392], [6.795, 8.449, 12.838], [1.53, 8.494, 14.225], [8.915, 1.228, 17.605], [3.573, 8.181, 15.207], [1.122, 3.832, 15.423], [2.728, 2.665, 18.637], [7.006, 4.376, 18.154], [8.112, 2.79, 18.346]]}, "structure_after_r2SCAN": {"cell_angstrom": [10.5, 10.5, 29.0], "elements": "O Si Si O O Si Si O O Si O O O O O O Si Si O O O O O Si O O O O O Si O O Si Si Si O O O O O Si O Si O O Si O Si O O O O O O Si Si Si O Si O Si O O O O O Si Si Si O O O O O O O Hf O O Hf Hf O Hf O Hf O O Hf O O O Hf O O Hf O Hf O O Hf O O O O Hf O O O Hf Hf O O O Hf O Hf O Hf O O O Hf O Hf O Hf O O O Hf O O Hf O O Hf O Hf O O O Hf O O Pm O O O O Pm O Ti O Ti O O O O Ti O O O Ti O Ti O Ti", "tags": "01110110100100100000110011110000010110001101001101000110001101001101100012212112121121211212222111121122221221122221211121122112121112212211212211111111111111111111111", "positions_angstrom": [[3.617, 1.126, 7.366], [9.831, 2.808, 11.023], [0.223, 9.411, 14.086], [7.607, 0.734, 9.921], [2.63, 7.328, 5.539], [4.49, 5.477, 13.724], [1.212, 1.08, 12.562], [6.095, 4.151, 5.776], [8.284, 2.655, 11.664], [1.507, 3.139, 6.162], [9.418, 0.23, 5.993], [2.028, 8.688, 9.844], [2.141, 4.634, 5.923], [0.182, 6.115, 5.985], [6.086, 2.834, 10.162], [10.441, 2.784, 5.83], [6.279, 2.517, 5.967], [1.749, 6.162, 6.315], [7.219, 9.412, 6.845], [8.988, 1.961, 7.916], [2.157, 0.128, 11.657], [7.781, 4.62, 15.642], [2.459, 2.173, 5.265], [8.832, 9.543, 6.946], [5.33, 7.089, 11.138], [4.289, 9.426, 10.373], [7.873, 7.178, 15.617], [0.257, 6.417, 11.156], [9.32, 8.074, 6.55], [2.61, 7.685, 8.635], [4.846, 8.746, 6.306], [6.202, 2.205, 7.566], [6.778, 5.261, 6.767], [9.917, 10.576, 16.819], [9.443, 6.507, 6.921], [10.073, 1.479, 10.108], [3.202, 4.488, 13.446], [1.699, 2.822, 7.757], [9.465, 6.393, 8.553], [7.808, 2.2, 5.515], [8.911, 6.865, 14.419], [5.786, 5.2, 12.768], [3.26, 8.761, 6.083], [9.788, 4.22, 10.243], [5.09, 1.649, 5.25], [9.194, 1.832, 6.291], [2.857, 1.174, 9.612], [2.807, 10.135, 10.281], [9.324, 9.931, 8.444], [8.092, 6.334, 10.683], [3.969, 6.852, 8.949], [2.619, 8.9, 7.56], [6.53, 4.688, 8.267], [9.527, 8.302, 13.948], [7.02, 1.788, 10.989], [3.077, 2.262, 8.393], [6.088, 8.315, 7.212], [6.265, 6.781, 6.722], [9.592, 5.89, 10.152], [10.543, 10.408, 15.363], [3.602, 1.123, 5.735], [6.314, 1.121, 12.276], [8.343, 5.433, 6.422], [1.749, 6.509, 7.923], [8.141, 6.049, 13.277], [10.201, 5.915, 14.764], [5.746, 3.326, 8.644], [8.994, 0.86, 9.092], [4.873, 7.936, 9.902], [5.972, 8.356, 8.845], [3.092, 10.142, 5.232], [4.138, 3.494, 8.493], [1.297, 8.015, 17.998], [0.344, 8.005, 21.597], [0.393, 9.756, 23.552], [6.807, 7.45, 17.842], [1.758, 9.755, 22.077], [1.99, 4.467, 18.15], [3.741, 6.914, 13.608], [7.007, 2.748, 22.096], [10.524, 7.932, 19.545], [5.596, 1.003, 21.607], [4.955, 0.951, 16.29], [2.881, 7.019, 16.192], [9.599, 4.499, 23.188], [3.814, 8.132, 18.864], [8.451, 9.752, 23.618], [0.219, 4.55, 19.339], [1.496, 2.515, 19.779], [8.119, 4.498, 21.809], [5.388, 7.831, 15.665], [7.007, 6.249, 22.095], [3.194, 9.753, 23.612], [8.453, 6.252, 23.617], [1.758, 2.754, 22.075], [6.575, 9.808, 20.04], [5.761, 8.086, 19.387], [0.026, 10.519, 12.91], [9.62, 6.188, 19.31], [7.01, 9.75, 22.091], [1.555, 9.852, 19.974], [5.819, 9.933, 17.737], [5.637, 2.748, 23.568], [5.592, 4.498, 21.609], [1.757, 6.255, 22.077], [2.873, 8.005, 21.793], [5.093, 5.069, 15.197], [8.122, 8.0, 21.804], [9.597, 8.001, 23.187], [5.774, 4.535, 19.478], [6.514, 6.305, 20.082], [5.593, 7.994, 21.609], [8.452, 2.748, 23.621], [9.599, 1.002, 23.186], [5.638, 6.247, 23.568], [2.571, 9.647, 18.128], [0.342, 4.504, 21.596], [2.888, 2.977, 14.784], [9.467, 9.658, 19.684], [8.948, 9.314, 17.01], [0.394, 2.754, 23.553], [6.459, 5.833, 16.516], [6.252, 1.914, 17.562], [4.34, 4.502, 23.19], [5.637, 9.751, 23.558], [2.798, 6.422, 18.052], [1.609, 6.263, 19.925], [2.876, 1.002, 21.791], [6.859, 2.691, 19.904], [4.341, 8.001, 23.19], [4.706, 5.622, 18.109], [6.506, 10.43, 15.115], [10.425, 0.842, 19.595], [2.872, 4.507, 21.794], [0.393, 6.252, 23.554], [5.662, 1.016, 19.326], [0.347, 1.008, 21.596], [4.342, 1.001, 23.188], [0.788, 0.298, 17.746], [3.735, 0.763, 18.725], [8.124, 1.001, 21.801], [7.064, 8.944, 16.464], [3.195, 2.754, 23.604], [3.195, 6.255, 23.609], [6.984, 3.419, 13.947], [3.471, 9.874, 16.285], [4.38, 9.582, 13.692], [4.972, 2.243, 14.759], [9.71, 3.958, 17.512], [1.405, 6.404, 13.129], [0.558, 2.531, 12.064], [9.876, 4.097, 15.544], [2.137, 1.506, 13.814], [6.926, 6.738, 12.004], [4.288, 3.119, 19.458], [9.415, 2.782, 19.659], [3.283, 2.309, 16.718], [9.184, 2.891, 14.514], [6.008, 9.988, 13.303], [6.881, 8.498, 12.752], [1.583, 8.528, 14.07], [9.061, 1.325, 17.484], [3.731, 8.263, 15.072], [1.19, 3.813, 15.367], [2.852, 2.769, 18.5], [7.149, 4.492, 18.046], [8.237, 2.907, 18.207]]}, "notes_on_the_results": {"known_limit": "Where our DFT code holds a lanthanide's 4f shell in the core, it uses pslibrary's PAW files with an added f projector. That projector was set by agreement with VASP, so a repeat in VASP isn't wholly independent. "}, "run_times": ["melt and quench of 2 cells with the learned potential PET-MAD, 64 runs (167 atoms): 2,032 to 8,424 s each on 4 vCPUs (AMD EPYC, Intel Xeon).", "r²SCAN relaxation in our DFT code, 128 runs (167 atoms): 123 to 1,285 s each on 16 vCPUs (AMD EPYC, Intel Xeon).", "HSE06 single point in our DFT code, 4 runs (167 atoms): 502 to 1,219 s each on 16 vCPUs (AMD EPYC, Intel Xeon)."]}